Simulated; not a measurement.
{"material": "amorphous SiO₂/largely crystalline HfO₂ with an oxide layer of 75% Po and 25% La", "family": "dipole layers between amorphous silica and largely crystalline hafnia", "design": {"dopant": "La", "codopant": "Po", "share": 75}, "added_cations_1e14_per_cm2": {"La": 1.81, "Po": 5.44}, "method": "Learned potentials made this structure. NEP89 quenched the two films, and PET-MAD relaxed them, and then, with every mass set to 25 u, melted the middle of the stack at 5000 K, held it at 3200 K for 4.5 ps, cooled it to 1400 K in 9 ps and then to 100 K, and relaxed it. r²SCAN at 500 eV (PAW, Γ point, dipole correction) then relaxed it for up to 12 steps, towards 0.12 eV/Å. Atoms tagged 0 stayed where the potentials put them, and those tagged 2 moved as one body. The undoped stacks' and crystalline oxides' values were calculated beforehand in the DFT code, with the same PAW files. A threshold shift is the vacuum step of a blank, which is the same stack with a layer of HfO₂, less this stack's.", "check_against_measurements": "This method missed its check: for six elements, differences between mean shifts were 0.32 V off, where 0.25 was allowed and predicting no change gives 0.44. That supports a large change's direction, and not its size. The other quantities are unchecked. No measured shift was compared for Po.", "limits": "There is no silicon channel, gate metal or fixed charge, and the layer was put at the interface by hand. The potentials have no explicit long-range electrostatics. PET-MAD's energies favour large dipoles more than r²SCAN's do, so it probably exaggerates differences between layers. The slab's free faces can set its gap. The melt's height is fixed by an assumed volume for each oxide, which the added thickness mostly repeats.", "note": "This is one small glass. Its step scatters from glass to glass by 0.6 to 1.2 V, depending on the layer, so only the mean of many is a prediction. A state's shares are as the DFT code divides it among the atoms, and another division would give other shares.", "zero_of_the_shifts": "The blank only adds HfO₂ to HfO₂, which should shift nothing, yet its vacuum step lies 0.26 ± 0.05 V from that of the stack with no layer, for an unknown cause. So the zero of these shifts is unsure by about that much, and those from the blank were mostly more negative than the measured ones.", "threshold_shift_of_all_cells_V": {"mean": -0.697, "standard_error": 0.066, "cells": 127, "mean_from_the_stack_with_no_layer": -0.438}, "r2SCAN": {"vacuum_step_hafnia_less_silica_eV": -0.608, "slab_gap_eV": 3.318, "highest_filled_state_shares": {"Si": 0.0, "O": 0.95, "Hf": 0.05, "Po": 0.01, "La": 0.0}, "lowest_empty_state_shares": {"Si": 0.02, "O": 0.5, "Hf": 0.03, "Po": 0.45, "La": 0.01}, "threshold_shift_V": -1.224, "largest_force_left_eV_per_angstrom": 0.074, "dopants": {"La": {"effective_coordination_number": 5.59, "oxygen_bond_angstrom": 2.398, "share_of_its_oxygens_on_Si": 0.1, "share_of_its_oxygens_on_Hf": 0.6}, "Po": {"effective_coordination_number": 3.87, "oxygen_bond_angstrom": 2.101, "share_of_its_oxygens_on_Si": 0.36, "share_of_its_oxygens_on_Hf": 0.45}}, "Si_O_Si_bridges": 43, "oxygens_on_one_Si": 11, "O_O_bonds": 0}, "structure_from_the_learned_potentials": {"cell_angstrom": [10.5, 10.5, 30.0], "elements": "Si O O O O Si O Si O O O O O O O O Si O O O O Si Si O Si Si Si Si O O O O O O O O O Si O O O Si Si O O O Si O Si Si Si Si O O Si O O O O O O O Si Si O O Si Si O Si O O Hf O O O Hf O O Hf O Hf Hf Hf O O O Hf Hf Hf O O O O O O O O O O O Hf O Hf Hf O O O Hf Hf O Hf O Hf O O O O O Hf Hf O O O O O Hf O O O O Hf Hf O Hf O O O O O O O Hf Hf Po O Po O O Po O O O Po O O La Po O O O O Po O O O La", "tags": "11111001100110100000000001110111011111111100100110011011011010110000000121211111112121121212121212212222112111111121222221222111221221112222122211111111111111111111111", "positions_angstrom": [[1.317, 9.894, 11.704], [6.28, 4.343, 11.858], [8.091, 9.205, 13.17], [10.353, 10.205, 12.312], [4.017, 0.336, 10.382], [8.188, 0.898, 7.0], [1.486, 5.811, 5.352], [3.391, 1.397, 11.444], [5.577, 6.639, 12.848], [5.612, 6.841, 7.348], [10.018, 4.666, 8.611], [8.007, 3.16, 10.113], [0.971, 8.262, 14.723], [2.063, 1.444, 7.971], [8.762, 9.018, 10.54], [3.98, 1.221, 6.023], [5.26, 0.381, 6.594], [0.76, 6.857, 7.667], [5.217, 0.581, 8.194], [10.128, 4.132, 6.104], [8.543, 2.496, 7.327], [6.962, 6.324, 8.146], [1.515, 7.2, 6.261], [6.756, 0.891, 6.188], [4.861, 9.972, 9.302], [1.102, 7.359, 13.387], [9.15, 2.133, 10.693], [6.756, 1.566, 16.0], [9.312, 0.175, 6.026], [2.674, 2.753, 10.832], [8.783, 5.21, 11.544], [1.6, 8.348, 12.153], [3.102, 7.544, 6.474], [2.45, 6.455, 13.672], [4.546, 1.813, 12.495], [2.315, 0.512, 12.33], [6.24, 9.41, 9.936], [2.322, 4.366, 11.117], [1.444, 10.179, 10.114], [10.267, 1.592, 9.574], [6.808, 5.52, 9.583], [4.901, 0.92, 13.816], [1.259, 4.335, 6.065], [4.125, 8.691, 8.609], [1.694, 5.316, 9.929], [7.865, 5.227, 7.281], [2.407, 1.551, 6.341], [9.473, 4.103, 14.034], [10.008, 4.649, 12.539], [0.943, 5.465, 8.488], [9.067, 4.085, 7.36], [7.719, 9.15, 9.306], [6.307, 1.42, 14.43], [0.387, 9.993, 7.89], [8.793, 9.896, 11.902], [1.196, 4.487, 12.302], [1.448, 0.438, 5.645], [8.321, 0.9, 11.421], [5.97, 2.764, 16.697], [7.754, 7.709, 8.579], [9.891, 2.938, 11.894], [8.077, 10.421, 8.346], [7.476, 4.586, 10.765], [5.027, 5.122, 12.566], [0.643, 8.482, 5.708], [5.111, 9.277, 6.269], [0.287, 9.986, 6.267], [4.492, 8.036, 7.152], [2.027, 2.975, 5.607], [0.948, 0.635, 8.892], [1.867, 4.512, 7.568], [3.729, 5.025, 11.573], [8.559, 9.786, 23.11], [6.486, 0.136, 16.756], [4.679, 9.779, 24.596], [3.468, 5.786, 16.265], [10.497, 1.225, 20.611], [8.78, 6.208, 21.006], [0.737, 8.317, 18.338], [2.348, 3.034, 19.148], [1.899, 10.151, 17.122], [4.805, 7.998, 20.497], [0.725, 1.025, 24.207], [2.071, 1.251, 15.946], [7.444, 1.037, 22.827], [0.753, 6.32, 20.329], [6.109, 6.456, 20.881], [5.976, 1.032, 24.221], [7.486, 6.455, 19.398], [3.316, 6.27, 23.116], [6.045, 9.604, 20.608], [1.87, 9.772, 24.634], [6.028, 7.735, 18.526], [4.679, 6.274, 24.598], [6.288, 4.788, 19.016], [1.871, 6.27, 24.635], [8.672, 8.084, 19.153], [7.124, 6.286, 24.648], [1.874, 2.771, 24.634], [3.552, 8.154, 18.834], [4.729, 4.53, 22.633], [0.727, 8.023, 24.212], [4.725, 1.027, 22.635], [0.726, 4.523, 24.21], [4.875, 0.841, 20.479], [6.206, 7.799, 15.293], [4.682, 2.782, 24.59], [0.909, 2.608, 14.889], [2.222, 9.714, 19.127], [10.174, 7.992, 20.445], [0.778, 4.201, 18.62], [5.154, 9.272, 17.483], [1.058, 3.052, 20.809], [10.118, 4.508, 20.425], [9.972, 1.037, 22.623], [6.617, 1.514, 19.88], [9.976, 8.031, 22.628], [4.729, 8.022, 22.638], [9.929, 9.786, 24.581], [5.976, 4.532, 24.223], [8.562, 6.286, 23.116], [8.828, 9.979, 21.013], [7.447, 8.034, 22.83], [7.125, 2.784, 24.643], [7.122, 9.784, 24.64], [3.978, 8.799, 16.049], [4.874, 4.753, 20.481], [0.654, 5.736, 16.223], [2.198, 1.022, 22.819], [9.93, 6.28, 24.589], [9.036, 2.814, 20.988], [8.56, 2.787, 23.112], [3.315, 9.773, 23.117], [3.506, 9.723, 20.985], [0.255, 9.05, 16.353], [0.108, 0.358, 15.526], [9.974, 4.534, 22.627], [2.202, 8.021, 22.826], [7.446, 4.539, 22.832], [2.198, 4.522, 22.821], [3.702, 1.056, 14.886], [9.932, 2.782, 24.583], [5.978, 8.03, 24.225], [3.314, 2.774, 23.112], [4.491, 8.092, 14.141], [4.228, 0.179, 18.633], [7.777, 10.39, 19.3], [1.773, 1.144, 19.433], [0.817, 9.655, 20.622], [9.577, 4.535, 16.742], [9.508, 0.947, 18.903], [8.965, 5.132, 18.662], [3.668, 4.606, 18.862], [8.06, 7.384, 14.434], [4.522, 4.525, 14.036], [8.353, 2.052, 15.902], [5.613, 4.886, 16.821], [9.631, 1.892, 14.23], [7.971, 5.7, 16.127], [3.939, 2.768, 20.736], [3.586, 6.274, 20.958], [2.565, 2.662, 17.16], [2.491, 4.774, 14.843], [5.09, 9.866, 13.32], [10.325, 6.393, 13.128], [8.911, 8.4, 15.921], [2.054, 6.298, 18.301]]}, "structure_after_r2SCAN": {"cell_angstrom": [10.5, 10.5, 30.0], "elements": "Si O O O O Si O Si O O O O O O O O Si O O O O Si Si O Si Si Si Si O O O O O O O O O Si O O O Si Si O O O Si O Si Si Si Si O O Si O O O O O O O Si Si O O Si Si O Si O O Hf O O O Hf O O Hf O Hf Hf Hf O O O Hf Hf Hf O O O O O O O O O O O Hf O Hf Hf O O O Hf Hf O Hf O Hf O O O O O Hf Hf O O O O O Hf O O O O Hf Hf O Hf O O O O O O O Hf Hf Po O Po O O Po O O O Po O O La Po O O O O Po O O O La", "tags": "11111001100110100000000001110111011111111100100110011011011010110000000121211111112121121212121212212222112111111121222221222111221221112222122211111111111111111111111", "positions_angstrom": [[1.431, 10.058, 11.691], [6.458, 4.4, 11.855], [8.181, 9.459, 13.146], [10.446, 10.309, 12.254], [4.006, 0.345, 10.356], [8.188, 0.898, 7.0], [1.486, 5.811, 5.352], [3.473, 1.538, 11.325], [5.715, 6.732, 12.721], [5.612, 6.841, 7.348], [10.018, 4.666, 8.611], [8.089, 3.273, 10.037], [1.068, 8.422, 14.614], [2.063, 1.444, 7.971], [8.778, 9.11, 10.532], [3.98, 1.221, 6.023], [5.26, 0.381, 6.594], [0.76, 6.857, 7.667], [5.217, 0.581, 8.194], [10.128, 4.132, 6.104], [8.543, 2.496, 7.327], [6.962, 6.324, 8.146], [1.515, 7.2, 6.261], [6.756, 0.891, 6.188], [4.861, 9.972, 9.302], [1.307, 7.517, 13.291], [9.245, 2.272, 10.611], [7.054, 1.834, 15.662], [9.312, 0.175, 6.026], [2.751, 2.873, 10.694], [8.916, 5.37, 11.419], [1.835, 8.554, 12.118], [3.102, 7.544, 6.474], [2.665, 6.658, 13.547], [4.715, 2.0, 12.237], [2.372, 0.75, 12.282], [6.241, 9.412, 9.939], [2.455, 4.476, 11.044], [1.501, 10.236, 10.096], [10.294, 1.637, 9.503], [6.808, 5.561, 9.583], [5.202, 1.154, 13.544], [1.259, 4.335, 6.065], [4.125, 8.691, 8.609], [1.755, 5.412, 9.889], [7.865, 5.227, 7.281], [2.407, 1.551, 6.341], [9.635, 4.318, 13.879], [10.18, 4.88, 12.41], [0.943, 5.465, 8.488], [9.067, 4.085, 7.36], [7.72, 9.155, 9.304], [6.623, 1.716, 14.076], [0.387, 9.993, 7.89], [8.879, 10.059, 11.841], [1.364, 4.619, 12.247], [1.448, 0.438, 5.645], [8.435, 1.065, 11.382], [6.247, 2.993, 16.385], [7.754, 7.709, 8.579], [10.057, 3.117, 11.727], [8.077, 10.421, 8.346], [7.59, 4.685, 10.727], [5.186, 5.216, 12.473], [0.643, 8.482, 5.708], [5.111, 9.277, 6.269], [0.287, 9.986, 6.267], [4.492, 8.036, 7.152], [2.027, 2.975, 5.607], [0.948, 0.635, 8.892], [1.867, 4.512, 7.568], [3.89, 5.098, 11.459], [9.12, 10.258, 22.713], [6.832, 0.375, 16.346], [5.239, 10.252, 24.199], [3.817, 6.162, 15.969], [10.992, 1.669, 20.203], [9.306, 6.699, 20.612], [1.208, 8.713, 18.097], [2.868, 3.457, 18.79], [2.254, 10.534, 16.833], [5.359, 8.451, 20.129], [1.285, 1.497, 23.81], [2.407, 1.604, 15.661], [8.005, 1.51, 22.43], [1.285, 6.773, 20.014], [6.655, 6.9, 20.495], [6.537, 1.504, 23.824], [8.001, 6.899, 18.999], [3.877, 6.743, 22.719], [6.603, 10.057, 20.217], [2.43, 10.245, 24.238], [6.52, 8.19, 18.173], [5.24, 6.746, 24.201], [6.82, 5.219, 18.629], [2.432, 6.742, 24.238], [9.165, 8.553, 18.764], [7.685, 6.758, 24.252], [2.435, 3.243, 24.237], [4.045, 8.587, 18.478], [5.29, 5.002, 22.236], [1.288, 8.495, 23.814], [5.286, 1.5, 22.238], [1.287, 4.995, 23.813], [5.437, 1.288, 20.069], [6.427, 8.029, 15.119], [5.242, 3.254, 24.193], [1.154, 2.937, 14.689], [2.725, 10.157, 18.831], [10.674, 8.448, 20.08], [1.304, 4.62, 18.282], [5.491, 9.559, 17.081], [1.619, 3.48, 20.453], [10.676, 4.96, 20.096], [10.532, 1.509, 22.226], [7.149, 1.953, 19.403], [10.537, 8.503, 22.231], [5.29, 8.494, 22.241], [10.49, 10.258, 24.184], [6.536, 5.005, 23.826], [9.123, 6.758, 22.719], [9.35, 10.445, 20.595], [8.008, 8.506, 22.433], [7.685, 3.256, 24.246], [7.682, 10.256, 24.243], [4.182, 9.056, 15.721], [5.415, 5.2, 20.098], [0.958, 6.004, 15.937], [2.759, 1.495, 22.422], [10.491, 6.753, 24.192], [9.572, 3.266, 20.556], [9.121, 3.259, 22.715], [3.876, 10.246, 22.72], [4.053, 10.187, 20.59], [0.546, 9.429, 16.208], [0.458, 0.643, 15.222], [10.534, 5.006, 22.23], [2.763, 8.493, 22.429], [8.007, 5.012, 22.435], [2.759, 4.994, 22.424], [4.044, 1.312, 14.656], [10.493, 3.254, 24.186], [6.538, 8.502, 23.828], [3.875, 3.246, 22.715], [4.711, 8.317, 13.887], [4.719, 0.581, 18.24], [8.286, 10.792, 18.869], [2.262, 1.589, 19.003], [1.34, 10.124, 20.303], [9.943, 4.816, 16.532], [10.06, 1.308, 18.454], [9.528, 5.59, 18.366], [4.206, 5.017, 18.466], [8.353, 7.743, 14.44], [4.712, 4.599, 13.922], [8.652, 2.285, 15.644], [5.928, 5.129, 16.498], [9.917, 2.149, 14.013], [8.332, 6.017, 15.99], [4.481, 3.208, 20.33], [4.133, 6.725, 20.533], [2.975, 3.147, 16.718], [2.744, 4.985, 14.767], [5.35, 10.091, 13.096], [10.526, 6.588, 12.921], [9.125, 8.845, 15.888], [2.549, 6.732, 18.02]]}, "run_times": ["melt and quench of 2 cells with the learned potential PET-MAD, 64 runs (167 atoms): 2,121 to 5,614 s each on 4 vCPUs (AMD EPYC, Intel Xeon).", "r²SCAN relaxation, 128 runs (167 atoms): 525 to 2,650 s each on 16 vCPUs (AMD EPYC, Intel Xeon).", "HSE06 single point, 4 runs (167 atoms): 605 to 1,013 s each on 16 vCPUs (AMD EPYC)."]}